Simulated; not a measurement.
{"formula": "ZrTi3As2", "space_group": "I4mm", "property": "electric field gradients and quadrupole couplings", "method": {"name": "r²SCAN", "program": "dft", "known_error": "In our tests on 74 crystals, 83 quadrupole couplings of various elements lay typically 10% from the measured ones, and within 25% four times in five, though small ones can be far off."}, "notes": ["The gradients are for atoms at rest. Vzz is the tensor's principal value of largest size. A coupling is the size of eQVzz/h, for the isotope's tabulated quadrupole moment Q (Stone, IAEA, INDC(NDS)-0833, 2021). A site's number counts its element's sites in the structure's order."], "caution": "Some of these results are doubtful; see the notes after them.", "values": {"sites": {"Zr": {"Vzz_1e21_V_per_m2": -6.8, "asymmetry": 0.0, "isotope": "91Zr", "quadrupole_coupling_size_MHz": 28.9, "highest_NQR_line_MHz": 8.68}, "Ti1": {"Vzz_1e21_V_per_m2": -4.58, "asymmetry": 0.0, "isotope": "49Ti", "quadrupole_coupling_size_MHz": 27.3, "highest_NQR_line_MHz": 5.86}, "Ti2": {"Vzz_1e21_V_per_m2": -2.76, "asymmetry": 0.11, "isotope": "49Ti", "quadrupole_coupling_size_MHz": 16.5, "highest_NQR_line_MHz": 3.53}, "As1": {"Vzz_1e21_V_per_m2": 3.66, "asymmetry": 0.0, "Vzz_axis": "along c (towards a neighbouring Ti)", "isotope": "75As", "quadrupole_coupling_size_MHz": 27.5, "highest_NQR_line_MHz": 13.8}, "As2": {"Vzz_1e21_V_per_m2": -2.63, "asymmetry": 0.0, "Vzz_axis": "along c (towards a neighbouring Zr)", "isotope": "75As", "quadrupole_coupling_size_MHz": 19.8, "highest_NQR_line_MHz": 9.88}}}, "structure": {"cell": {"a": 3.728, "c": 14.566}, "sites": [["Zr", "2a", 0, 0, 0], ["Ti", "2a", 0, 0, 0.3578], ["Ti", "4b", 0, 0.5, 0.1829], ["As", "2a", 0, 0, 0.5488], ["As", "2a", 0, 0, 0.8137]], "relaxed_in": "r²SCAN", "starting_structure": "a calculated one from the Materials Project"}, "ground_state": {"method": "r²SCAN", "program": "dft", "energy_above_hull_meV_per_atom": 20, "magnetic_order": "none"}, "notes_on_the_results": {"notes": ["By Löwdin's projections, As1's p orbital along the axis of Vzz holds 1.32 electrons, and the two across it 1.31 each on average; As2's p orbital along the axis of Vzz holds 1.34 electrons, and the two across it 1.32 each on average. These counts move charge from anions to cations, so they compare only between sites with like neighbours, and to about 0.03 electron. In our tests an imbalance of under 0.2 electron followed the gradient poorly.", "At Zr, Ti1 and Ti2, a coarser mesh of k-points may change the gradient by up to a quarter, or by 0.04 × 10²¹ V/m² where it is small."]}, "run_times": {"this_property": ["r²SCAN single point with electric field gradients (6 atoms, 3,888 k-points): 19 s on 16 vCPUs (AMD EPYC).", "r²SCAN single point with electric field gradients (6 atoms, 1,728 k-points): 29 s on 4 vCPUs (AMD EPYC).", "r²SCAN single point (6 atoms, 1,125 k-points): 25 s on 4 vCPUs (AMD EPYC).", "Together these used 8.7 vCPU-minutes."]}}